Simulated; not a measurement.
{"formula": "NaPuI4", "space_group": "C2/m", "property": "refractive index and optical absorption", "method": {"name": "r²SCAN+rVV10 by independent particles, moved to HSE06's gap, without excitons, local fields, phonons or spin–orbit coupling", "program": "dft", "known_error": "We have no test on magnets, and in our tests on 54 other crystals with direct gaps over 1.2 eV, it missed the refractive index measured below the gap by 3% on average."}, "notes": ["Spin–orbit coupling, which is left out, splits a partly filled f shell, and may change the gap and this spectrum markedly.", "The onsets share the error of HSE06's gap. We have no test on such magnets, and in our tests on four magnetic dioxides of actinides HSE06 missed the measured gap by 0.3 eV on average.", "The remaining notes are on the crystal's structure and ground state.", "A partly filled 5f shell has several states in r²SCAN, and a calculation can end in one that is up to 0.1 eV per atom above the lowest, with another gap and another ranking of the magnetic orders.", "r²SCAN puts the filled 5f levels of plutonium too high and the empty ones too low, so the real gap may be much wider than r²SCAN's, as it was by 1.5 to 2 eV in our tests of three dioxides.", "With spin–orbit coupling a gap in r²SCAN+rVV10 is usually too narrow, so it needn't be nearer the real one than the gap without.", "r²SCAN+rVV10 can choose the wrong magnetic order, or give one to a crystal that really has none."], "caution": "Some of these results are doubtful; see the notes after them.", "values": {"refractive_index_at_long_wavelengths": 1.93, "electronic_permittivity": 3.72, "refractive_index_at_589_nm": 1.98, "refractive_index_at_589_nm_by_polarisation": {"at 24° from a": 1.94, "at 6° from b": 1.99, "at 34° from c": 2.02}, "birefringence_at_long_wavelengths": 0.068, "birefringence_at_589_nm": 0.079, "abbe_number": 22, "onset_of_direct_absorption_at_1_per_μm_eV": 3.13, "onset_above_band_gap_eV": 0.34, "onset_of_direct_absorption_at_10_per_μm_eV": 4.93, "direct_absorption_at_589_nm_per_μm": 0, "efficiency_of_an_ideal_solar_cell_0.5_μm_thick_by_direct_absorption_percent": 2.2}, "structure": {"cell": {"a": 14.148, "b": 4.548, "c": 7.74, "beta": 100.3}, "sites": [["Na", "2a", 0, 0, 0], ["Pu", "2d", 0, 0.5, 0.5], ["I", "4i", 0.1287, 0, 0.385], ["I", "4i", 0.3749, 0, 0.1353]], "relaxed_in": "r²SCAN+rVV10", "starting_structure": "a calculated one from the Alexandria database"}, "ground_state": {"method": "r²SCAN+rVV10", "program": "dft", "energy_above_hull_meV_per_atom": 19, "magnetic_order": "antiferromagnetic"}, "notes_on_the_results": {"notes": ["Every transition is moved up by 1.84 eV, which makes the least direct gap 2.84 eV, as in HSE06. The band gap in HSE06 is 2.79 eV, and without phonons nothing is absorbed between the two.", "The transition across r²SCAN+rVV10's least direct gap is forbidden or nearly so: its Kane energy 2|p|²/m is under 0.01 eV. No transition at that point up to 3.0 eV higher has a mean Kane energy of 1 eV.", "Some polarisation reaches 1 per μm at 3.10 eV, but from 3.47 to 3.66 eV none does, and only at 3.69 eV do they all. The first polarisation lies at 51° from a and the last at 39° from a, 29° apart. In between, the strongest absorption falls back to 0.04 per μm, at 3.61 eV.", "Up to 10 eV, the mean ε₂, smoothed by 0.1 eV, has peaks of 2.8 at 5.3 eV, 3.8 at 6.5 eV, 4.0 at 7.2 eV and 7.2 at 9.0 eV.", "Sunlight (AM1.5G) offers 3.2 mA/cm² above the band gap of 2.79 eV, of which a film 500 nm thick on a mirror, with no reflection at its front, absorbs 1.0. With only the radiative loss of a perfect absorber with that gap, a film's efficiency would be 2.2%. That is as uncertain as the absorption near the edge.", "The shift exceeds the gap that it corrects, so the strength of the absorption near the edge is uncertain. Where that absorption is strong, the index is uncertain too, even at long wavelengths. In a magnet one shift for all transitions is crude, and those within an ion's own shell, which colour many such crystals, are missing. Its magnetic order, with its orbitals, has less symmetry than the given structure, and so adds to any difference between polarisations. Domains, or warmth, would average that part out. Local fields would lower the index and the absorption most for light polarised perpendicular to its layers. In our tests on four layered semiconductors, that index less the one within the layers was 0.2 to 0.6 too high, so a large birefringence may be half the real one, and a small one many times too small or of the wrong sign. With Pu, spin–orbit coupling could lower the edge by anything from almost nothing to about 1.2 eV, and no value from this spectrum is corrected for that. If p, d or f levels of Pu and I form a band edge, spin–orbit coupling mixes them, which can brighten a weak or forbidden transition, though not one that parity forbids, and can shrink the spread between polarisations. r²SCAN+rVV10 misplaces the f levels of Pu, so the transitions from or to them are unreliable.", "A weaker band lies below the main absorption, and the onset at 1 per μm may be either's.", "The remaining notes are on the crystal's structure and ground state.", "The ground state's moments on plutonium are the spins alone, without the orbital moments that spin–orbit coupling brings. The real moments on plutonium, and their order, may be quite different, or they may vanish."]}, "run_times": {"this_property": ["HSE06 single point with band energies, 2 runs (12 atoms, 18 k-points, bands at 7 k-points, spin-polarised): 19 to 33 min each on 16 vCPUs (Intel Xeon).", "PBEsol+U single point, 2 runs (12 atoms, 8 k-points, spin-polarised): 32 s to 3.1 min each on 4 vCPUs (Intel Xeon).", "PBEsol+U search for the lowest filling of the orbitals (12 atoms, 8 k-points, spin-polarised, light settings): 1.9 min on 4 vCPUs (Intel Xeon).", "r²SCAN+rVV10 single point with independent-particle optics, with its SCF unconverged, 2 runs (12 atoms, 96 k-points, 106 empty bands, spin-polarised): 11 to 15 min each on 16 vCPUs (Intel Xeon).", "r²SCAN+rVV10 single point with independent-particle optics (12 atoms, 96 k-points, 106 empty bands, k·p interpolation between the k-points, spin-polarised): 12 min on 32 vCPUs (AMD EPYC).", "r²SCAN+rVV10 single point with independent-particle optics (12 atoms, 96 k-points, 1 k-point for the optics, 46 empty bands, spin-polarised): 19 min on 16 vCPUs (Intel Xeon).", "Together these used 33 vCPU-hours."]}}